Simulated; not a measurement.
{"formula": "Sr5As3F", "space_group": "I4/mcm", "property": "relaxed structure and formation energy", "method": {"name": "r²SCAN+rVV10", "program": "dft", "known_error": "On compounds with a large volume per atom in our tests, it missed measured formation enthalpies by 0.06 eV per atom and volumes by 1.7% on average. Its competing phases and elements may have used any of our builds. Put on one zero, their energies agreed within 0.13 meV per atom in nine of ten, but about one magnetic run in fifty ended in another state."}, "notes": ["A learned potential took the relaxation's first steps, and DFT finished it. No distortion of lower symmetry was looked for, except any that an order of spins or orbitals brings, so the crystal may be unstable against one.", "The hull is built from a list of measured and predicted phases of these elements, in the same method. Most of those were relaxed by a learned potential and then loosely by DFT, which in a few left the potential's cell as it was.", "A label such as Sr1 counts that element's sites, in the structure's order.", "The formation energy is relative to fcc Sr (ferromagnetic in r²SCAN+rVV10, unlike the real metal; the moments lower that metal by about 8 meV per Sr atom), grey As and F₂ molecules.", "Our list of phases has no other structure of this formula, so none was compared.", "The gap in r²SCAN+rVV10 is typically 20 to 30% too narrow, by our tests."], "values": {"formation_energy_eV_per_atom": -1.85, "energy_above_hull_meV_per_atom": 0, "cohesive_energy_eV_per_atom": 4.05, "band_gap_eV": 1.27, "gap_is_direct": true, "least_direct_gap_eV": 1.27, "density_g_per_cm3": 4.45, "volume_Å3_per_atom": 28.27, "magnetic_order": "none", "dimensions_of_bonding": 3, "is_polar": false, "nearest_neighbours_Å": {"Sr–F": 2.43, "Sr–As": 3.02}, "neighbours": {"Sr1": "6 As (4 at 3.21 and 2 at 3.55 Å) [SrAs₆ octahedron, uneven bonds]", "Sr2": "1 F at 2.43 Å and 5 As (1 at 3.02, 2 at 3.26 and 2 at 3.58 Å) [SrFAs₅ octahedron, uneven bonds, angles 69 to 113°]", "As1": "10 Sr (2 at 3.55 and 8 at 3.58 Å)", "As2": "8 Sr (2 at 3.02, 2 at 3.21 and 4 at 3.26 Å)", "F": "4 Sr at 2.43 Å"}, "shortest_distances_of_other_pairs_Å": {"Sr–Sr": 3.67}, "lowest_mixture_of_other_formulas": [{"formula": "Sr3As2", "space_group": "Pnma", "share_of_atoms": 0.833, "formation_energy_eV_per_atom": -1.357, "structure_is_by_analogy": true}, {"formula": "SrF2", "space_group": "Fm-3m", "share_of_atoms": 0.167, "formation_energy_eV_per_atom": -4.284, "structure_is_from": "the Materials Project"}], "energy_above_that_mixture_meV_per_atom": -6}, "structure": {"cell": {"a": 8.471, "c": 14.182}, "sites": [["Sr", "4c", 0, 0, 0], ["Sr", "16l", 0.1532, 0.6532, 0.1377], ["As", "4a", 0, 0, 0.25], ["As", "8h", 0.3456, 0.8456, 0], ["F", "4b", 0, 0.5, 0.25]], "relaxed_in": "r²SCAN+rVV10", "before_relaxation": {"source": "a guess, made by putting other elements into another crystal's structure, and relaxing or resizing it with learned potentials", "space_group": "I4/mcm", "cell": {"a": 8.512, "c": 14.269}, "sites": [["Sr", "4c", 0, 0, 0], ["Sr", "16l", 0.1515, 0.6515, 0.137], ["As", "4a", 0, 0, 0.25], ["As", "8h", 0.3444, 0.8444, 0], ["F", "4b", 0, 0.5, 0.25]]}}, "notes_on_the_results": {"notes": ["Through its 6 As, Sr1 shares faces with 8 Sr, and corners with 22 Sr (Sr–As–Sr 116 to 180°). Through its 5 As and 1 F, Sr2 shares faces with 4 Sr, edges with 8 Sr, and corners with 14 Sr (Sr–As–Sr 116 to 145°).", "The relaxed crystal is itself among the listed phases, one built by analogy with a form of Sr₅Pb₃F.", "No moments survive from a start with parallel spins.", "The band gap is direct, at Γ."]}, "run_times": {"relaxation_and_ground_state": ["The learned potential PET-MAD, first guess at the structure, which DFT may not use (18 atoms): 12 s on 4 vCPUs (AMD EPYC).", "r²SCAN+rVV10 single point, 2 runs (18 atoms): 19 s (75 k-points) and 24 s (16 k-points, spin-polarised) on 4 vCPUs (AMD EPYC).", "r²SCAN+rVV10 relaxation (18 atoms, 16 k-points, 5 steps): 20 s on 4 vCPUs (AMD EPYC).", "r²SCAN+rVV10 single point with band energies (18 atoms, 16 k-points, bands at 37 k-points): 10 s on 16 vCPUs (AMD EPYC).", "r²SCAN+rVV10 single point with band energies (18 atoms, 16 k-points, bands at 3 k-points): 13 s on 4 vCPUs (AMD EPYC).", "Together these used 8.5 vCPU-minutes."]}}